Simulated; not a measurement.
{"formula": "P2Te2O9", "space_group": "Cc", "property": "thermal expansion", "method": {"name": "the quasi-harmonic approximation to first order (Grüneisen's relation), by finite displacements in r²SCAN", "program": "The DFT code for the forces and stresses, with our own scripts for the phonons and their sums", "known_error": "In our test of r²SCAN on 31 insulators without moments, mostly simple and all bonded in three dimensions, the mean coefficient near 300 K was typically 9% from the measured one, and nine in ten were within 20%, while the seven whose axes were compared, all uniaxial, were typically 1 × 10⁻⁶/K off along an axis and 4 at worst, which a crystal that expands more may exceed."}, "notes": ["The phonons are frozen waves at 3 special wavevectors, in supercells of up to 104 atoms, with the crystal pulled and pushed by up to 0.8%.", "The modes and the stiffness are kept as at 0 K, so above 300 K a real crystal's coefficient usually rises further than these do.", "The full quasi-harmonic approximation, which lets the crystal soften as it swells and here, as a simplification, takes each frequency as a straight line in the strain, tends to overshoot in insulators.", "The listed modes are at the volume of 0 K, and their Grüneisen parameters are for pressure from all sides. A single mode's is less sure than a group's, above all at a low frequency.", "Left out are defects, melting and other changes of phase, and any anharmonicity beyond the modes' shift with strain.", "A mean coefficient is over the directions, and at one temperature unless a range is named. The bulk moduli are Reuss's bound. Those at 0 and 300 K are the static lattice's at those temperatures' volumes, so they have only the softening that comes from swelling. The modes are grouped by frequency, and their Grüneisen parameters are weighted by heat capacity. Those, the thermal pressures and any compliances are at the volume of 0 K with zero-point motion, and the mean coefficient is the thermal pressure over three times the modulus there.", "Wavevectors q are in the reciprocal axes of the conventional cell.", "The values leave out spin–orbit coupling.", "The remaining notes are on the crystal's structure and ground state.", "The gap in r²SCAN is typically 20 to 30% too narrow, by our tests.", "With spin–orbit coupling a gap in r²SCAN is usually too narrow, so it needn't be nearer the real one than the gap without."], "caution": "Some of these results are doubtful; see the notes after them.", "values": {"mean_linear_expansion_at_300_K_1e-6_per_K": 9.7, "expansion_by_axis_at_300_K_1e-6_per_K": {"a": 4.1, "b": 9.9, "c": 13.6}, "principal_expansions_at_300_K_1e-6_per_K": [3.7, 9.9, 15.7], "mean_linear_expansion_by_temperature_1e-6_per_K": {"100 K": 5.4, "200 K": 8.3, "300 K": 9.7, "400 K": 10.6, "500 K": 11.1, "700 K": 11.6, "1000 K": 11.9, "1300 K": null}, "mean_linear_expansion_from_300_to_1000_K_1e-6_per_K": 11.3, "fully_quasi_harmonic_expansion_at_300_K_1e-6_per_K": 10.1, "mean_gruneisen_parameter_at_300_K": 0.76, "mean_frequency_by_third_of_the_modes_cm-1": {"lowest": 139, "middle": 377, "highest": 852}, "gruneisen_parameter_by_third_of_the_modes": {"lowest": 1.0, "middle": 0.6, "highest": 0.4}, "part_of_mean_expansion_by_third_of_the_modes_1e-6_per_K": {"lowest": 6.1, "middle": 2.9, "highest": 0.7}, "thermal_pressure_at_300_K_MPa_per_K": 1.6, "zero_point_swelling_percent_of_volume": 0.87, "volume_at_300_K_Å3_per_atom": 13.39, "density_at_300_K_g_per_cm3": 4.4, "static_bulk_modulus_GPa": 56, "bulk_modulus_at_0_K_GPa": 55, "bulk_modulus_at_300_K_GPa": 53, "heat_capacity_at_constant_pressure_at_300_K_J_per_K_mol_atoms": 17.0, "specific_heat_at_300_K_J_per_g_K": 0.481, "calculated_wavevectors": [{"at": "q = (0, 0, 1/4)", "percent_of_zone": 25.0, "modes_as_cm-1_and_gruneisen_parameter": [[27, 1.3], [27, 1.3], [36, 1.9], [58, 1.1], [67, 1.3], [82, 1.2], [88, 0.3], [93, 0.7], [101, 0.5], [103, 1.9], [121, 1.1], [122, 1.8], [131, 1.5], [146, 1.3], [153, 0.5], [163, 0.8], [176, 0.81], [181, 0.74], [188, 0.79], [188, 0.47], [192, 0.69], [193, 0.49], [203, 0.77], [209, 0.76], [222, 0.86], [223, 0.83], [238, 0.75], [240, 0.68], [258, 0.54], [261, 0.77], [281, 0.76], [290, 0.65], [312, 0.62], [319, 0.68], [323, 0.85], [326, 1.07], [343, 0.96], [350, 0.92], [363, 0.55], [365, 0.61], [404, 0.65], [406, 0.65], [417, 0.44], [418, 0.35], [439, 0.49], [439, 0.5], [457, 0.38], [466, 0.39], [516, 0.18], [518, 0.13], [535, 0.17], [535, 0.2], [569, 0.22], [574, 0.35], [576, 0.19], [587, 0.44], [591, 0.37], [601, 0.34], [608, 0.44], [610, 0.44], [762, 0.72], [763, 0.73], [942, 0.37], [944, 0.37], [951, 0.39], [951, 0.38], [955, 0.31], [964, 0.32], [970, 0.34], [975, 0.31], [987, 0.44], [987, 0.44], [991, 0.34], [1004, 0.29], [1040, 0.31], [1062, 0.26], [1097, 0.24], [1111, 0.19]]}, {"at": "q = (0, 1, 1/4)", "percent_of_zone": 25.0, "modes_as_cm-1_and_gruneisen_parameter": [[47, 1.6], [56, 1.1], [58, 0.1], [67, 0.8], [73, 1.6], [79, 1.4], [95, 0.7], [105, 1.9], [110, 0.8], [115, 1.2], [122, 0.9], [125, 0.7], [131, 1.1], [138, 1.6], [158, 0.8], [161, 1.0], [166, 1.2], [168, 1.4], [174, 1.11], [177, 0.81], [195, 0.81], [195, 0.78], [203, 0.75], [208, 0.8], [223, 0.91], [230, 0.84], [237, 0.84], [252, 0.5], [253, 0.78], [275, 0.64], [282, 0.63], [282, 0.89], [291, 0.85], [293, 0.89], [314, 0.66], [316, 0.8], [361, 1.01], [367, 0.87], [372, 0.57], [372, 0.56], [390, 0.58], [396, 0.54], [412, 0.42], [416, 0.41], [438, 0.49], [441, 0.48], [458, 0.35], [471, 0.4], [524, 0.15], [525, 0.16], [534, 0.21], [535, 0.23], [563, 0.27], [571, 0.22], [571, 0.27], [578, 0.31], [589, 0.25], [593, 0.41], [605, 0.44], [623, 0.51], [759, 0.73], [765, 0.71], [945, 0.32], [946, 0.42], [953, 0.41], [955, 0.26], [959, 0.24], [962, 0.26], [965, 0.34], [970, 0.39], [981, 0.43], [984, 0.47], [992, 0.36], [1007, 0.34], [1045, 0.26], [1064, 0.26], [1098, 0.29], [1125, 0.24]]}, {"at": "q = (1/2, 1/2, −1/4)", "percent_of_zone": 50.0, "modes_as_cm-1_and_gruneisen_parameter": [[63, 0.2], [66, 0.8], [75, 1.3], [81, 0.8], [88, 1.1], [97, 1.1], [101, 1.0], [109, 1.3], [114, 1.0], [124, 1.2], [127, 1.1], [134, 1.3], [143, 0.9], [148, 1.1], [152, 1.3], [163, 1.0], [168, 1.2], [172, 0.97], [178, 1.04], [182, 1.27], [186, 0.58], [188, 0.67], [194, 0.83], [205, 0.76], [208, 0.89], [217, 0.83], [231, 0.68], [236, 0.8], [241, 0.84], [255, 0.7], [273, 0.91], [274, 0.8], [280, 0.76], [299, 0.87], [310, 0.82], [326, 0.88], [339, 0.84], [353, 0.78], [368, 0.58], [371, 0.59], [391, 0.59], [396, 0.57], [425, 0.59], [429, 0.56], [452, 0.37], [461, 0.36], [472, 0.44], [474, 0.49], [520, 0.15], [524, 0.13], [536, 0.19], [543, 0.18], [567, 0.34], [573, 0.23], [575, 0.26], [586, 0.29], [589, 0.32], [593, 0.36], [603, 0.4], [607, 0.4], [750, 0.74], [752, 0.74], [944, 0.37], [948, 0.34], [952, 0.3], [955, 0.33], [958, 0.31], [960, 0.37], [963, 0.39], [966, 0.36], [977, 0.39], [987, 0.43], [1001, 0.35], [1004, 0.39], [1058, 0.28], [1065, 0.25], [1097, 0.25], [1129, 0.26]]}]}, "measured": ["Measured: volume 13.21 Å³/atom (298 K, diffraction)."], "structure": {"cell": {"a": 5.373, "b": 13.675, "c": 9.606, "beta": 103.4}, "sites": [["P", "4a", 0, 0.0971, 0], ["P", "4a", 0.0588, 0.1832, 0.5913], ["Te", "4a", 0.0252, 0.4697, 0.0574], ["Te", "4a", 0.256, 0.2104, 0.2947], ["O", "4a", 0.0051, 0.2039, 0.9519], ["O", "4a", 0.0103, 0.1909, 0.4268], ["O", "4a", 0.0411, 0.2831, 0.6618], ["O", "4a", 0.0736, 0.0934, 0.1651], ["O", "4a", 0.1932, 0.0352, 0.9415], ["O", "4a", 0.2297, 0.4455, 0.4416], ["O", "4a", 0.3296, 0.1407, 0.6469], ["O", "4a", 0.3566, 0.3842, 0.1314], ["O", "4a", 0.4754, 0.1082, 0.3872]], "relaxed_in": "r²SCAN", "starting_structure": "a measured one from the Crystallography Open Database"}, "ground_state": {"method": "r²SCAN", "program": "dft", "energy_above_hull_meV_per_atom": 0, "magnetic_order": "none"}, "notes_on_the_results": {"notes": ["As a check, a set that samples the zone more coarsely (2 special wavevectors, in supercells of up to 52 atoms) gives a mean coefficient of 9.8 × 10⁻⁶/K and a mean Grüneisen parameter of 0.76, both at 300 K. In one direction the two sets' coefficients differ by up to 0.9 × 10⁻⁶/K. Both sets were chosen from the lattice alone, since none of the learned potentials could guide the choice.", "By 1300 K its length in one direction has changed by over 1.7%, beyond which this first-order theory isn't trusted. At face value, and if the crystal stays solid, its mean coefficient is 12.1 × 10⁻⁶/K at 1300 K, which isn't counted as a result.", "In the coarser set of wavevectors, the Grüneisen parameters of the groups of modes differ by up to 0.01, and their mean frequencies by up to 1%.", "No mode at these wavevectors has a negative Grüneisen parameter.", "In so low a symmetry the expansion's principal directions needn't be the cell's axes. That of the lowest coefficient lies at 11° to a, 90° to b and 65° to c, and that of the highest at 79° to a, 90° to b and 25° to c. At the rate that holds at 300 K, β changes by −0.39° for each 1000 K.", "In DFT the crystal has no imaginary mode at the wavevectors that were calculated for these numbers, at the volume that it has at rest. But in the learned potentials PET-OMAD, PET-MAD and PET-OMat, which relax the structure in place of DFT, the crystal has imaginary modes of 41i, 37i and 40i cm⁻¹ at rest or under a slight strain. None of the distortions that DFT tried, which a separate search in learned potentials chose and which were frozen in with nothing relaxed, lowers its energy by as much as 0.3 meV per atom. If it has a very soft mode after all, so few wavevectors miss what that adds.", "A separate calculation of its harmonic spectrum, by frozen waves, found no imaginary mode at its own wavevectors."]}, "run_times": {"this_property": ["The learned potential PET-OMAD, relaxation, and quasi-harmonic phonons in supercells (26-atom unit cell): 3.3 min on 16 vCPUs (AMD EPYC).", "The learned potential PET-MAD, relaxation, and quasi-harmonic phonons in supercells (26-atom unit cell): 5.7 min on 16 vCPUs (AMD EPYC).", "The learned potential PET-OMat, relaxation, and quasi-harmonic phonons in supercells (26-atom unit cell): 3.9 min on 16 vCPUs (AMD EPYC).", "The learned potential PET-MAD, search for soft phonons and shears in small supercells, with nothing relaxed (26-atom unit cell, 6 irreducible q-points): 2.1 min on 4 vCPUs (AMD EPYC).", "The learned potential PET-OMat, search for soft phonons and shears in small supercells, with nothing relaxed (26-atom unit cell, 6 irreducible q-points): 87 s on 4 vCPUs (AMD EPYC).", "r²SCAN single point, 5 runs (26 atoms, 120 k-points): 36 s to 2.8 min each on 4 vCPUs, summing to 6.4 min.", "r²SCAN single point, 2290 runs: from 7 s (26 atoms, 80 k-points) to 2.9 min (104 atoms, 12 k-points) on 16 vCPUs, summing to 23 h.", "Together these used 374 vCPU-hours."]}}